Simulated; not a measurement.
{"formula": "Cu5Cr2O10", "space_group": "P-1", "property": "relaxed structure and formation energy", "method": {"name": "r²SCAN+U (U = 3 eV on Cu and 1 eV on Cr)", "program": "dft", "known_error": "On oxides, oxysalts and halides of mono- and divalent Cu in our tests, each left out of the fit of its elements' energies, it missed measured formation enthalpies by 0.02 eV per atom on average. Its competing phases and elements may have used one too. Put on one zero, their energies agreed within 0.13 meV per atom in nine of ten, but about one magnetic run in fifty ended in another state."}, "notes": ["DFT took every step of the relaxation. No distortion of lower symmetry was looked for, except any that an order of spins or orbitals brings, so the crystal may be unstable against one.", "The hull is built from a list of measured and predicted phases of these elements, in the same method. Most of those were relaxed by a learned potential and then loosely by DFT, which in a few left the potential's cell as it was.", "The energies of the metals with a U, and of O₂, F₂ and Cl₂, each have a shift that is fitted to measured formation enthalpies.", "A label such as Cu1 counts that element's sites, in the structure's order.", "The formation energy is relative to Cu's fitted energy, Cr's fitted energy and O₂'s fitted energy.", "Our list of phases has no other structure of this formula, so none was compared.", "Its gap is called direct or indirect in the zone of the magnetic cell, which is twice as large as the crystal's primitive cell and folds its bands.", "In our tests on ten oxides and oxychlorides of divalent Cu, the gap in r²SCAN with a U missed measured ones by 0.4 eV on average, and was from 1.0 too narrow to 0.4 too wide.", "r²SCAN+U can choose the wrong magnetic order, or give one to a crystal that really has none."], "caution": "Some of these results are doubtful; see the notes after them.", "values": {"formation_energy_eV_per_atom": -1.158, "energy_above_hull_meV_per_atom": 71, "band_gap_eV": 0.56, "gap_is_direct": false, "least_direct_gap_eV": 0.57, "density_g_per_cm3": 4.8, "volume_Å3_per_atom": 11.85, "magnetic_order": "antiferromagnetic", "kind_of_order_is_decided_in_this_method": true, "net_moment_μB_per_formula_unit": 0.0, "dimensions_of_bonding": 3, "is_polar": false, "nearest_neighbours_Å": {"Cr–O": 1.63, "Cu–O": 1.89}, "neighbours": {"Cu1": "4 O (2 at 1.89 and 2 at 2.03 Å) and 2 Cu at 2.74 Å [CuO₄ square, angles 84 to 96°]", "Cu2": "5 O (4 at 1.93 to 1.99 and 1 at 2.25 Å)", "Cu3": "5 O (4 at 1.94 to 2.06 and 1 at 2.35 Å) and 1 Cu at 2.74 Å", "Cr": "4 O at 1.63 to 1.75 Å [CrO₄ tetrahedron, angles 103 to 115°]", "O1": "1 Cr at 1.72 Å and 2 Cu at 1.93 and 1.99 Å", "O2": "1 Cr at 1.69 Å and 2 Cu at 1.94 and 2.25 Å", "O3": "1 Cr at 1.75 Å and 3 Cu (1 at 2.03, 1 at 2.06 and 1 at 2.35 Å)", "O4": "4 Cu (1 at 1.89, 1 at 1.95 and 2 at 1.96 Å)", "O5": "1 Cr at 1.63 Å and 1 Cu at 1.94 Å (Cr–O–Cu 132°)"}, "shortest_distances_of_other_pairs_Å": {"Cu–Cr": 3.06, "Cr–Cr": 3.91}, "lowest_mixture_of_other_formulas": [{"formula": "CuO", "space_group": "C2/c", "share_of_atoms": 0.471, "formation_energy_eV_per_atom": -0.813, "structure_is_from": "the Materials Project"}, {"formula": "CuCrO4", "space_group": "C2/c", "share_of_atoms": 0.353, "formation_energy_eV_per_atom": -1.362, "structure_is_from": "our own calculations"}, {"formula": "CrO2", "space_group": "P4_2/mnm", "share_of_atoms": 0.176, "formation_energy_eV_per_atom": -2.077, "structure_is_from": "the Materials Project"}], "energy_above_that_mixture_meV_per_atom": 71}, "structure": {"cell": {"a": 5.253, "b": 5.305, "c": 7.805, "alpha": 89.86, "beta": 98.72, "gamma": 110.26}, "sites": [["Cu", "1a", 0, 0, 0], ["Cu", "2i", 0.2283, 0.1309, 0.6467], ["Cu", "2i", 0.4431, 0.7373, 0.9218], ["Cr", "2i", 0.1373, 0.4545, 0.287], ["O", "2i", 0.1265, 0.1748, 0.4029], ["O", "2i", 0.1721, 0.5072, 0.7382], ["O", "2i", 0.2269, 0.3837, 0.0904], ["O", "2i", 0.3004, 0.0325, 0.8856], ["O", "2i", 0.3815, 0.7315, 0.3665]], "relaxed_in": "r²SCAN+U (U = 3 eV on Cu and 1 eV on Cr)", "before_relaxation": {"source": "a calculated one from the Open Quantum Materials Database", "space_group": "P-1", "cell": {"a": 5.237, "b": 5.256, "c": 7.692, "alpha": 93.43, "beta": 95.19, "gamma": 111.05}, "sites": [["Cu", "1a", 0, 0, 0], ["Cu", "2i", 0.2486, 0.1061, 0.6376], ["Cu", "2i", 0.3912, 0.7103, 0.9466], ["Cr", "2i", 0.143, 0.4632, 0.2948], ["O", "2i", 0.1177, 0.1813, 0.4044], ["O", "2i", 0.1439, 0.4613, 0.7544], ["O", "2i", 0.2495, 0.3902, 0.0956], ["O", "2i", 0.3175, 0.0278, 0.8797], ["O", "2i", 0.3844, 0.7364, 0.409]]}}, "notes_on_the_results": {"notes": ["Started from a learned potential's guess instead, DFT relaxes the crystal into another form, which isn't clearly lower.", "Occupations of the d shells' natural orbitals, out of 1 for each spin, with U = 1 eV on Cr and 3 eV on Cu: Cu1, majority 1.00 × 2, 0.99 × 2, 0.98 and minority 1.00 × 2, 0.99, 0.98, 0.42; Cu2, majority 0.99 × 4, 0.98 and minority 0.99 × 3, 0.98, 0.37; Cu3, majority 1.00 × 2, 0.99 × 2, 0.98 and minority 1.00, 0.99 × 2, 0.98, 0.42; Cr, majority 0.90, 0.46, 0.43, 0.41, 0.38 and minority 0.39, 0.38, 0.36, 0.34, 0.26.", "The electrons with a U may settle in several states, and this is the lowest that a search found in this cell."]}, "run_times": {"relaxation_and_ground_state": ["The learned potential PET-OMat, first guess at the structure, which DFT may not use (17 atoms): 10 s on 4 vCPUs (AMD EPYC).", "r²SCAN+U single point (17 atoms, 48 k-points, spin-polarised): 95 s on 4 vCPUs (Intel Xeon 6975P-C).", "r²SCAN+U single point, 3 runs (spin-polarised, light settings): from 42 s (17 atoms, 100 k-points) to 58 s (34 atoms, 60 k-points) on 16 vCPUs (AMD EPYC), summing to 2.5 min.", "r²SCAN+U search for the lowest filling of the orbitals, 4 runs (spin-polarised, light settings): from 28 s (34 atoms, 9 k-points) to 8.8 min (17 atoms, 18 k-points) on 4 vCPUs, summing to 11 min.", "r²SCAN+U single point, 9 runs: from 16 s (17 atoms, 90 k-points, light settings) to 70 s (17 atoms, 192 k-points, spin-polarised) on 4 vCPUs, summing to 3.9 min.", "r²SCAN+U single point, 6 runs (spin-polarised): from 4 s (17 atoms, 196 k-points) to 5 s (34 atoms, 112 k-points) on one H100 GPU, summing to 26 s.", "r²SCAN+U single point, 138 runs: from 9 s (17 atoms, 100 k-points, light settings) to 66 s (34 atoms, 84 k-points, spin-polarised, light settings) on 16 vCPUs (AMD EPYC), summing to 61 min.", "r²SCAN+U relaxation, 12 runs (spin-polarised): from 60 s (17 atoms, 90 k-points, 7 steps) to 3.1 min (34 atoms, 60 k-points, 11 steps) on 16 vCPUs (AMD EPYC), summing to 22 min.", "r²SCAN+U relaxation, 5 runs: from 4 s (17 atoms, 196 k-points, 2 steps) to 8 s (17 atoms, 75 k-points, spin-polarised, 12 steps) on one H100 GPU, summing to 28 s.", "r²SCAN+U relaxation, 3 runs (17 atoms): from 44 s (48 k-points, spin-polarised, 2 steps) to 77 s (90 k-points, spin-polarised, 8 steps) on 4 vCPUs, summing to 3.0 min.", "r²SCAN+U single point with band energies (34 atoms, 112 k-points, bands at 186 k-points, spin-polarised): 2.5 min on 16 vCPUs (AMD EPYC).", "r²SCAN+U single point with band energies (34 atoms, 112 k-points, bands at 45 k-points, spin-polarised): 5 s on one H100 GPU.", "Together these used 25 vCPU-hours and 58 s of an H100."]}}